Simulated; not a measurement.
{"formula": "U3Si", "space_group": "Pm-3m", "property": "electric field gradients and quadrupole couplings", "method": {"name": "r²SCAN", "program": "dft", "known_error": "In our tests on 74 crystals, none a known magnet or with a U, 83 quadrupole couplings lay typically 10% from the measured ones, but small ones can be far off, and in four salts with nearly degenerate d orbitals Fe's Mössbauer splittings were mostly 1.6 to 3 times too large."}, "notes": ["The gradients are for atoms at rest. Vzz is the tensor's principal value of largest size, in 10²¹ V/m², and η its asymmetry.", "Nothing at U counts as a value, since the f shell may be partly filled, and this calculation can't be relied on for which of its orbitals are filled.", "Vzz at other sites: Si 0 by symmetry.", "Spin–orbit coupling is left out, which can move the gradients at and beside U. In our tests it moved some heavy elements' by next to nothing, and Bi's in Bi₂Se₃ by over half.", "The gradients are those of the magnetic state, whose order, uneven filling of the orbitals or slight distortion can give a site a gradient or an asymmetry that the structure's symmetry forbids.", "The remaining notes are on the crystal's structure and ground state.", "A measured crystal that otherwise matches it is reported with a distortion to a lower symmetry, which the calculated one lacks.", "A real form can lie above another if it is made at high pressure or temperature. DFT can also misrank two forms, as r²SCAN puts rutile above anatase, and hcp Co above bcc.", "A partly filled 5f shell has several states in r²SCAN, and a calculation can end in one that is up to 0.1 eV per atom above the lowest, with another gap and another ranking of the magnetic orders. In our tests, r²SCAN's volumes for metals with moments on uranium ran from 4% too small to 7% too large.", "DFT can miss strong correlation in the 5f bands of uranium, so the real states at the Fermi level may be quite different."], "caution": "Some of these results are doubtful; see the notes after them.", "structure": {"cell": {"a": 4.245}, "sites": [["U", "3c", 0, 0.5, 0.5], ["Si", "1a", 0, 0, 0]], "relaxed_in": "r²SCAN", "starting_structure": "a calculated one from the Materials Project"}, "values": {"sites": null}, "ground_state": {"method": "r²SCAN", "program": "dft", "energy_above_hull_meV_per_atom": 41, "magnetic_order": "ferromagnetic", "kind_of_order_is_decided_in_this_method": false}, "notes_on_the_results": {"notes": ["At U, Vzz = +65.6 along ⟨100⟩ and η = 0.", "At another element's site that isn't called unsure, a coarser mesh of k-points may change the gradient by up to a quarter, or by 0.04 × 10²¹ V/m² where it is small.", "The remaining notes are on the crystal's structure and ground state.", "Another structure of this formula, one from the Materials Project in space group I4/mmm, lies 38 meV per atom below the crystal.", "The ground state's moments on uranium are the spins alone, without the orbital moments that spin–orbit coupling brings. The real moments on uranium, and their order, may be quite different, and in many such metals they vanish.", "The magnetic order is undecided, since the lowest states are too close to rank with confidence. DFT often gives a metal weak moments that the real one lacks, so this one's may not be real."]}, "run_times": {"this_property": ["r²SCAN single point with electric field gradients (4 atoms, 13,500 k-points, spin-polarised, 800 eV cutoff): 2.2 min on 16 vCPUs (AMD EPYC).", "r²SCAN single point with electric field gradients (4 atoms, 5,324 k-points, spin-polarised, 800 eV cutoff): 3.8 min on 4 vCPUs (AMD EPYC).", "Together these used 50 vCPU-minutes."]}}